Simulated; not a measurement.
{"formula": "CeRh6Si4", "space_group": "P-6m2", "property": "Bader charges", "method": {"name": "r²SCAN, with Bader's analysis of the density", "program": "our DFT code", "known_error": "In our tests on over 100 crystals, our DFT code's and VASP's mean charges of an element differed by 0.01 e in the median, and by about 0.3 e at most, in perchlorates, where our DFT code's match a calculation with all the electrons."}, "notes": ["Sites are numbered by element in the order of the structure's list, and are given only where an element's atoms differ by 0.05 e or more.", "A Bader charge is not an oxidation state: in a salt it's usually smaller, and in an alloy it also counts how the atoms share the space.", "Our own script averages the atoms' charges, and gives any maximum of the density on a bond between two like atoms of a non-metal or metalloid to those atoms.", "Electrons between the atoms, as in an electride, count as an atom's unless the density has a maximum there.", "The remaining notes are on the crystal's structure and ground state.", "r²SCAN leaves the 4f electron of trivalent Ce at the Fermi level, which can make an insulator a metal. A partly filled 4f shell has several states in r²SCAN, and a calculation can end in one that is up to 0.1 eV per atom above the lowest."], "caution": "The crystal's structure or ground state is in some doubt; see the notes after the results.", "values": {"mean_charges_e": {"Ce": 1.61, "Rh": -0.7, "Si": 0.65}, "charges_of_unlike_sites_e": {"Si1": 0.9, "Si2": 0.57}, "mean_basin_volumes_Å3": {"Ce": 18.1, "Rh": 16.4, "Si": 10.8}}, "structure": {"cell": {"a": 6.978, "c": 3.788}, "sites": [["Ce", "1a", 0, 0, 0], ["Rh", "3j", 0.5323, 0.4677, 0], ["Rh", "3k", 0.1986, 0.8014, 0.5], ["Si", "1c", "1/3", "2/3", 0], ["Si", "3k", 0.7978, 0.2022, 0.5]], "relaxed_in": "r²SCAN", "starting_structure": "a calculated one from the Open Quantum Materials Database"}, "ground_state": {"method": "r²SCAN", "program": "our DFT code", "energy_above_hull_meV_per_atom": 0, "magnetic_order": "antiferromagnetic", "kind_of_order_is_decided_in_this_method": false}, "notes_on_the_results": {"notes": ["The remaining notes are on the crystal's structure and ground state.", "The magnetic order is undecided, since the lowest states are too close to rank with confidence. Only some starts reach its moments, and DFT often gives such a metal moments that the real one lacks, so this one's may not be real."]}, "run_times": {"this_property": ["Our DFT code, r²SCAN single point with Bader charges (22 atoms, 7×7×7 k-mesh, spin-polarised): 3.5 min on 16 vCPUs (AMD EPYC)."]}}